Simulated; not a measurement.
{"formula": "KCu(SO4)2", "space_group": "C2/m", "property": "band gap", "method": {"name": "HSE06, without phonons or spin–orbit coupling, but for the values that name the coupling", "program": "dft", "known_error": "In our one test on a compound with trivalent Cu, Ag or Au, the mixed-valent AgO, HSE06's gap was a few tenths of an eV narrower than the measured one, though it often overstates other metals' gaps between d levels."}, "notes": ["If this gap lies between the filled and the empty d levels of Cu, HSE06 may overstate it, since in pyrite it sets such levels over 1 eV farther apart than GW does (Zhang and Jiang, 2021, Front. Chem. 9, 747972).", "HSE06's band edges were sought on its k-mesh, at points where the ground state's bands lie at or near their edges, and where its own levels pointed to a narrower gap. So a place that symmetry doesn't fix is usually taken from those bands, and is only rough.", "Coordinates of k are in the reciprocal axes of the conventional cell."], "caution": "The crystal's structure or ground state is in some doubt; see the notes after the results.", "values": {"band_gap_eV": 1.76, "gap_type": "indirect", "valence_top_at": "zone-boundary point k = (1, 0, 0)", "conduction_bottom_at": "near k = (0, 0.48, 0)", "least_direct_gap_eV": 1.94, "least_direct_gap_at": "near k = (0, 0.48, 0)", "band_gap_with_spin_orbit_eV": 1.77}, "structure": {"cell": {"a": 10.653, "b": 4.93, "c": 7.125, "beta": 120.16}, "sites": [["K", "2a", 0, 0, 0], ["Cu", "2d", 0, 0.5, 0.5], ["S", "4i", 0.192, 0, 0.6566], ["O", "4i", 0.1652, 0, 0.438], ["O", "4i", 0.3421, 0, 0.8289], ["O", "8j", 0.1215, 0.2455, 0.6992]], "relaxed_in": "r²SCAN", "starting_structure": "a calculated one, made by putting other elements into a structure from the Materials Project or the Crystallography Open Database and relaxing it with the learned potential PET-OMat"}, "ground_state": {"method": "r²SCAN", "program": "dft", "energy_above_hull_meV_per_atom": 46, "band_gap_eV": 0.69, "magnetic_order": "none"}, "notes_on_the_results": {"notes": ["The gap with spin–orbit coupling is HSE06's, plus the 0.01 eV that the coupling adds to the gap in r²SCAN on this structure.", "In hindsight, the test on AgO probably shows no error of HSE06's.", "The remaining notes are on the crystal's structure and ground state.", "Another structure of this formula, one from OQMD in space group P-1, lies 10 meV per atom below the crystal."]}, "run_times": {"this_property": ["HSE06 single point with band energies (12 atoms, 108 k-points, bands at 12 k-points): 36 s on 16 vCPUs (Intel Xeon).", "r²SCAN+SOC single point with band energies (12 atoms, 108 k-points, with a search for the band edges over many further k-points): 12 s on 16 vCPUs (Intel Xeon).", "Together these used 13 vCPU-minutes.", "Of these, the runs added for a study of the band edges with spin–orbit coupling (methods run: r²SCAN+SOC) used 3.2 vCPU-minutes.", "A calculation may also rest on runs that weren't added for it."]}}